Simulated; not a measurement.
{"formula": "AgRu3O12", "space_group": "R3c", "property": "Bader charges", "method": {"name": "r²SCAN, with Bader's analysis of the density", "program": "our DFT code", "known_error": "In our tests on over 100 crystals, our DFT code's and VASP's mean charges of an element differed by 0.01 e in the median, and by about 0.3 e at most, in perchlorates, where our DFT code's match a calculation with all the electrons."}, "notes": ["Sites are numbered by element in the order of the structure's list, and are given only where an element's atoms differ by 0.05 e or more.", "A Bader charge is not an oxidation state: in a salt it's usually smaller, and in an alloy it also counts how the atoms share the space.", "Our own script averages the atoms' charges, and gives any maximum of the density on a bond between two like atoms of a non-metal or metalloid to those atoms.", "The remaining notes are on the crystal's structure and ground state.", "r²SCAN can choose the wrong magnetic order, or give one to a crystal that really has none."], "caution": "The crystal's structure or ground state is in some doubt; see the notes after the results.", "values": {"mean_charges_e": {"Ag": 1.0, "Ru": 2.37, "O": -0.68}, "charges_of_unlike_sites_e": {"O1": -0.73, "O2": -0.61, "O3": -0.72, "O4": -0.64}, "mean_basin_volumes_Å3": {"Ag": 16.4, "Ru": 11.7, "O": 17.9}}, "structure": {"cell": {"a": 8.785, "c": 30.509}, "sites": [["Ag", "6a", 0, 0, 0], ["Ru", "18b", 0.0417, 0.3122, 0.085], ["O", "18b", 0.1114, 0.2565, 0.0382], ["O", "18b", 0.1503, 0.3836, 0.4038], ["O", "18b", 0.2163, 0.4311, 0.1191], ["O", "18b", 0.2255, 0.4315, 0.2777]], "relaxed_in": "r²SCAN", "starting_structure": "a calculated one from the Alexandria database"}, "ground_state": {"method": "r²SCAN", "program": "our DFT code", "energy_above_hull_meV_per_atom": 78, "magnetic_order": "ferromagnetic", "kind_of_order_is_decided_in_this_method": false}, "notes_on_the_results": {"notes": ["The basins leave out 22% of the cell, where the density is under 0.001 electrons per bohr³.", "The remaining notes are on the crystal's structure and ground state.", "The magnetic order is undecided, since a rougher run with opposed spins, which are slight within the atomic spheres, ended near or below parallel spins and wasn't followed up.", "In r²SCAN, a gap as narrow as this crystal's is often half the real one, or less."]}, "run_times": {"this_property": ["Our DFT code, r²SCAN single point with Bader charges (32 atoms, 196 k-points, spin-polarised): 3.2 min on 16 vCPUs (AMD EPYC)."]}}